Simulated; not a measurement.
{"formula": "YIr2", "space_group": "Fd-3m", "property": "relaxed structure and ground state", "method": {"name": "r²SCAN", "program": "dft", "spin_orbit_shift_from": {"band gap": "r²SCAN+SOC", "formation energy": "r²SCAN+SOC"}, "in_general": "The crystal is relaxed with density functional theory in a plane-wave PAW code, using r²SCAN, a meta-GGA functional, with spin. DFT starts from a learned potential's guess (PET-MAD or PET-OMat) where that lies near the starting structure, and from the starting structure too where the guess goes far. A few collinear magnetic orders are tried wherever a moment survives, and the relaxation keeps the starting symmetry unless such an order lowers it. All this is at 0 K, for perfectly ordered crystals, without zero-point energy, spin–orbit coupling, a Hubbard U or long-range dispersion forces."}, "structure": {"origin_choice": 2, "cell": {"a": 7.539}, "sites": [["Y", "8a", 0.125, 0.125, 0.125], ["Ir", "16d", 0.5, 0.5, 0.5]], "relaxed_in": "r²SCAN", "starting_structure": "a measured one from the Crystallography Open Database", "before_relaxation": {"space_group": "Fd-3m", "origin_choice": 2, "cell": {"a": 7.5}, "sites": [["Y", "8a", 0.125, 0.125, 0.125], ["Ir", "16d", 0.5, 0.5, 0.5]]}}, "values": {"volume_Å3_per_atom": 17.85, "density_g_per_cm3": 14.68, "formation_energy_eV_per_atom": -0.872, "cohesive_energy_eV_per_atom": 7.0, "band_gap_eV": 0.0, "formation_energy_with_spin_orbit_eV_per_atom": -0.88, "band_gap_with_spin_orbit_eV": 0.0, "magnetic_order": "none"}, "measured": ["Measured at an unlisted temperature: a = 7.500 Å (Compton and Matthias, Acta Crystallographica 12, 651, 1959; COD 2310885). The relaxed volume is 1.6% larger."], "notes_on_the_results": {"notes": ["Relaxed YIr₂: space group Fd-3m, 6 atoms in the primitive cell, 17.85 Å³ per atom, 14.68 g/cm³", "Neighbours: Y has 12 Ir at 3.13 Å and 4 Y at 3.26 Å. Ir has 6 Ir at 2.67 Å and 6 Y at 3.13 Å [icosahedron].", "Formation energy: −0.872 eV per atom, from hcp Y (space group P6_3/mmc, ferromagnetic in r²SCAN, unlike the real metal; the moments lower it by about 40 meV per atom) and fcc Ir (space group Fm-3m).", "Cohesive energy: 7.00 eV per atom, from free atoms. The elements' own are Y 4.12, Ir 7.12. The calculated values leave out spin–orbit coupling, which lowers the cohesive energy of this crystal by 0.50 eV per atom, to 6.50. That estimate combines the change in its formation energy with those in the elements' own cohesive energies.", "Magnetism: no moments. No lower state came from starting with parallel spins.", "Band gap (r²SCAN): none, so it is a metal. The density of states at the Fermi level, averaged over about 0.1 eV, is 0.52 per eV per atom.", "In r²SCAN it is a metal with spin–orbit coupling and without it. The coupling raises the density of states at the Fermi level by 0.21 per eV per atom, to 0.73.", "In r²SCAN the coupling lowers the formation energy by 0.008 eV per atom, to −0.880."]}, "run_times": {"this_calculation": ["r²SCAN single point, 5 runs (6 atoms): from 4 s (7×7×7 k-mesh, light settings) to 10 s (7×7×7 k-mesh, spin-polarised, light settings) on 4 vCPUs (AMD EPYC), summing to 31 s.", "r²SCAN relaxation (6 atoms, 7×7×7 k-mesh, 5 steps): 6 s on 4 vCPUs (AMD EPYC).", "r²SCAN single point with band energies (6 atoms, 432 k-points, bands at 83 k-points): 10 s on 4 vCPUs (AMD EPYC).", "r²SCAN single point with density of states (6 atoms, 6×6×6 k-mesh, 12×12×12 k-mesh for the density of states): 7 s on 4 vCPUs (AMD EPYC).", "r²SCAN+SOC single point with density of states (6 atoms, 6×6×6 k-mesh, 12×12×12 k-mesh for the density of states): 9 s on 16 vCPUs (Intel Xeon).", "Together these used 6.0 vCPU-minutes."]}}